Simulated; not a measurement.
{"formula": "Sb2Se3", "space_group": "Pnma", "property": "orbital make-up of the electronic states", "method": {"name": "r²SCAN+rVV10, with Löwdin's projections of the states", "program": "our DFT code", "known_error": "In our tests on 61 crystals, our DFT code and VASP agreed within 0.05 eV on a centre and 1 point on a share nine times in ten, but another choice of orbitals often changes a share by 10 to 60% of itself, and typically moves a centre by 0.1 eV, or by 0.3 for an early metal's d and 0.7 for a metal's p."}, "notes": ["Our DFT code projects the states on free atoms' orbitals, made orthogonal by Löwdin's method, and our own script averages over energy, so counts and shares are approximate.", "A shell's centre is the mean energy of the middle 80% of its filled states, over all its element's atoms, and its marks are the means around their 10% and 90% points. Its count includes its share of the bonds, so a formally empty shell has one too.", "Energies are from the valence-band top, and states are counted down to −17 eV. A shell may have gaps between its marks, so its centre is a mean and needn't be a level. Weight in a distant band can pull a mark far out, and the centre too.", "The shares of the highest filled and the lowest empty state are means over any states that are degenerate with them. Those within 0.3 eV can differ, since a flatter band nearby can outweigh that state.", "The rest of the states lies in shells that aren't named, such as most elements' outer s, or in no orbital, as between the atoms.", "These states are calculated without spin–orbit coupling, which would split Sb 5p and Se 4p.", "The remaining notes are on the crystal's structure and ground state.", "A crystal with this formula and space group has been made, but this one began from another, predicted structure, and needn't have the same arrangement of atoms.", "Without spin–orbit coupling, a narrow gap in r²SCAN+rVV10 of a compound of Sb, Te, Hg or Tl can be too wide as well as too narrow."], "caution": "The crystal's structure or ground state is in some doubt; see the notes after the results.", "structure": {"cell": {"a": 12.557, "b": 3.818, "c": 12.446}, "sites": [["Sb", "4c", 0.034, 0.25, 0.2383], ["Sb", "4c", 0.2453, 0.25, 0.442], ["Se", "4c", -0.015, 0.25, 0.6163], ["Se", "4c", 0.1109, 0.25, 0.961], ["Se", "4c", 0.2404, 0.25, 0.2336]], "relaxed_in": "r²SCAN+rVV10", "starting_structure": "a calculated one from the Materials Project"}, "values": {"filled_shells": {"Sb 5s": {"electrons_per_atom": 1.8, "centre_eV": -8.71, "lower_mark_eV": -13.5, "upper_mark_eV": -2.2}, "Sb 5p": {"electrons_per_atom": 2.6, "centre_eV": null, "lower_mark_eV": null, "upper_mark_eV": -1.5}, "Se 4p": {"electrons_per_atom": 4.4, "centre_eV": -2.58, "lower_mark_eV": -5.9, "upper_mark_eV": -0.7}}, "shares_within_0.3_eV_of_the_valence_band_top_percent": {"Se 4p": 88, "Sb 5p": 6, "Sb 5s": 4, "the rest": 2}, "shares_within_0.3_eV_of_the_conduction_band_bottom_percent": {"Sb 5p": 54, "Se 4p": 20, "Sb 5s": 6, "the rest": 19}, "shares_of_the_highest_filled_state_percent": {"Se 4p": 68, "Sb 5p": 16, "Sb 5s": 13, "the rest": 3}, "shares_of_the_lowest_empty_state_percent": {"Sb 5p": 58, "Se 4p": 15, "Sb 5s": 6, "the rest": 21}}, "ground_state": {"method": "r²SCAN+rVV10", "program": "our DFT code", "energy_above_hull_meV_per_atom": 67, "magnetic_order": "none"}, "notes_on_the_results": {"notes": ["Part of Sb 5p lies far down, among the s bands, which pull its lower mark down to −10.7 eV, and can pull its centre too, which comes out at −3.87 eV, so neither is given as a value.", "The remaining notes are on the crystal's structure and ground state.", "The crystal's relaxation moved far from the starting structure.", "The crystal lies 67 meV per atom above another structure of this formula, a measured one (COD 1537807) in space group Pnma too but with its atoms arranged differently."]}, "run_times": {"this_property": ["Our DFT code, r²SCAN+rVV10 single point with density of states (20 atoms, 72 k-points, 375-point k-mesh for the density of states): 76 s on 16 vCPUs (AMD EPYC)."]}}